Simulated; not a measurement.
{"material": "amorphous Fe₇₅.₈B₂₂Nb₂Ag₀.₂", "nominal_atomic_percent": {"Ag": 0.2, "B": 22.0, "Fe": 75.8, "Nb": 2.0}, "how_its_cells_were_made": "The learned potential PET-OMat-S 1.0 cooled 4 melts of about 99 atoms (starting temperature 2300 to 2700 K) at 63 to 73 K/ps, with its pressure corrected to DFT's, to 45% of their starting temperature, and then to 300 K in a few ps. VASP, in r²SCAN at one k-point, with collinear spin from a ferromagnetic start, then relaxed each glass's atoms and volume at 0 K. So fast a quench leaves more disorder than a real glass has, and the composition may really crystallise or unmix.", "cell": "Number 2 of 4. One cell's values scatter about the glass's.", "atoms_in_the_cell": {"B": 22, "Fe": 75, "Nb": 2}, "structure": {"method": "A learned potential's quench, relaxed in r²SCAN by VASP.", "cubic_cell_side_angstrom": 10.152, "positions_angstrom": {"B": [[5.76, 7.74, 3.03], [3.56, 1.94, 5.85], [5.67, 8.28, 5.52], [6.4, 3.59, 6.94], [4.92, 0.1, 8.22], [4.82, 4.28, 7.46], [3.44, 8.06, 7.95], [1.95, 5.26, 0.61], [4.22, 1.74, 0.77], [7.46, 8.51, 8.46], [7.66, 4.96, 3.42], [1.26, 2.54, 7.99], [6.26, 4.95, 4.5], [5.8, 5.49, 0.28], [0.35, 7.94, 9.56], [10.0, 7.63, 6.42], [0.44, 7.21, 2.79], [7.23, 0.33, 0.7], [7.91, 4.54, 7.46], [4.41, 2.81, 9.58], [4.25, 2.43, 2.38], [9.63, 2.45, 4.93]], "Fe": [[3.49, 7.06, 3.26], [3.51, 9.51, 9.59], [2.74, 0.38, 4.79], [7.97, 1.34, 3.78], [8.37, 0.46, 9.2], [9.6, 5.56, 3.46], [0.4, 0.75, 7.83], [3.89, 6.09, 7.19], [9.81, 3.49, 7.09], [4.85, 2.16, 7.56], [7.21, 6.99, 4.37], [2.15, 6.6, 9.13], [1.17, 4.32, 9.07], [1.75, 5.4, 2.7], [6.9, 9.68, 4.74], [7.06, 6.45, 8.87], [7.79, 8.02, 6.41], [3.21, 8.16, 5.76], [2.84, 0.35, 7.4], [5.91, 1.45, 9.59], [6.25, 4.06, 8.99], [3.89, 5.77, 1.2], [4.52, 7.17, 9.56], [10.15, 8.99, 1.84], [6.35, 5.68, 6.62], [0.85, 9.98, 9.97], [4.74, 1.59, 4.12], [6.48, 1.85, 5.7], [4.81, 3.78, 5.48], [7.76, 2.36, 7.94], [1.27, 5.78, 6.96], [4.57, 8.72, 1.53], [7.93, 3.75, 5.36], [8.98, 5.91, 5.91], [9.29, 8.45, 4.25], [4.82, 0.04, 6.09], [4.56, 9.23, 3.84], [0.26, 3.94, 1.24], [6.42, 3.19, 3.22], [9.07, 3.27, 3.07], [1.23, 1.88, 5.93], [8.37, 7.09, 2.26], [5.39, 3.63, 1.06], [1.0, 1.65, 1.55], [7.21, 9.22, 2.38], [10.09, 6.28, 0.71], [5.46, 8.1, 7.52], [2.71, 3.58, 6.96], [0.56, 4.31, 5.04], [8.55, 8.49, 0.16], [6.09, 9.21, 9.76], [0.31, 0.74, 3.79], [2.57, 1.79, 9.44], [0.82, 9.46, 5.81], [8.87, 0.73, 6.05], [3.02, 0.46, 2.03], [6.83, 0.07, 7.43], [2.79, 3.37, 1.13], [1.82, 8.84, 3.47], [9.4, 8.91, 7.96], [7.72, 2.57, 0.64], [1.09, 6.98, 4.85], [2.82, 5.33, 5.05], [4.17, 4.37, 3.25], [8.98, 0.79, 1.6], [6.37, 7.29, 0.98], [1.48, 8.29, 7.72], [5.78, 0.96, 1.99], [8.85, 4.4, 9.34], [9.98, 2.26, 9.58], [3.61, 4.59, 9.22], [9.51, 6.48, 8.31], [7.79, 4.91, 1.28], [5.9, 5.74, 2.58], [4.92, 6.48, 4.91]], "Nb": [[2.15, 7.78, 1.11], [2.2, 2.79, 3.76]]}}, "density": {"method": "The volume that VASP's r²SCAN gave after the learned potential's quench.", "known_error": "Against 31 measured amorphous metals it was 3% high on average, and its root-mean-square error in a change was 9%.", "g_per_cm3": 7.32}}